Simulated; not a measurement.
{"material": "amorphous SiO₂/largely crystalline HfO₂ with an oxide layer of 50% Be and 50% Ti", "family": "dipole layers between amorphous silica and largely crystalline hafnia", "design": {"dopant": "Ti", "codopant": "Be", "share": 50}, "added_cations_1e14_per_cm2": {"Be": 3.63, "Ti": 3.63}, "method": "Learned potentials made this structure. NEP89 quenched the two films, and PET-MAD relaxed them, and then, with every mass set to 25 u, melted the middle of the stack at 5000 K, held it at 3200 K for 4.5 ps, cooled it to 1400 K in 9 ps and then to 100 K, and relaxed it. r²SCAN at 500 eV (PAW, Γ point, dipole correction) then relaxed it for up to 12 steps, towards 0.12 eV/Å. Atoms tagged 0 stayed where the potentials put them, and those tagged 2 moved as one body. The undoped stacks' and crystalline oxides' values were calculated beforehand in the DFT code, with the same PAW files. A threshold shift is the vacuum step of a blank, which is the same stack with a layer of HfO₂, less this stack's.", "check_against_measurements": "This method missed its check: for six elements, differences between mean shifts were 0.32 V off, where 0.25 was allowed and predicting no change gives 0.44. That supports a large change's direction, and not its size. The other quantities are unchecked. No measured shift was compared for Be. Measured with Ti alone, in other stacks: about +0.25 V for 1 nm of its oxide (Maeng et al., Applied Physics Letters 96, 082905, 2010).", "limits": "There is no silicon channel, gate metal or fixed charge, and the layer was put at the interface by hand. The potentials have no explicit long-range electrostatics. PET-MAD's energies favour large dipoles more than r²SCAN's do, so it probably exaggerates differences between layers. The slab's free faces can set its gap. The melt's height is fixed by an assumed volume for each oxide, which the added thickness mostly repeats.", "note": "This is one small glass. Its step scatters from glass to glass by 0.6 to 1.2 V, depending on the layer, so only the mean of many is a prediction. A state's shares are as the DFT code divides it among the atoms, and another division would give other shares.", "zero_of_the_shifts": "The blank only adds HfO₂ to HfO₂, which should shift nothing, yet its vacuum step lies 0.26 ± 0.05 V from that of the stack with no layer, for an unknown cause. So the zero of these shifts is unsure by about that much, and those from the blank were mostly more negative than the measured ones.", "threshold_shift_of_all_cells_V": {"mean": 0.081, "standard_error": 0.068, "cells": 128, "mean_from_the_stack_with_no_layer": 0.345}, "r2SCAN": {"vacuum_step_hafnia_less_silica_eV": -1.311, "slab_gap_eV": 3.443, "highest_filled_state_shares": {"O": 0.95, "Si": 0.0, "Hf": 0.05, "Ti": 0.0, "Be": 0.0}, "lowest_empty_state_shares": {"O": 0.2, "Si": 0.01, "Hf": 0.02, "Ti": 0.77, "Be": 0.01}, "threshold_shift_V": 0.537, "largest_force_left_eV_per_angstrom": 0.117, "dopants": {"Be": {"effective_coordination_number": 2.92, "oxygen_bond_angstrom": 1.545, "share_of_its_oxygens_on_Si": 0.82, "share_of_its_oxygens_on_Hf": 0.09}, "Ti": {"effective_coordination_number": 3.91, "oxygen_bond_angstrom": 1.843, "share_of_its_oxygens_on_Si": 0.44, "share_of_its_oxygens_on_Hf": 0.5}}, "Si_O_Si_bridges": 41, "oxygens_on_one_Si": 14, "O_O_bonds": 0}, "structure_from_the_learned_potentials": {"cell_angstrom": [10.5, 10.5, 28.0], "elements": "O O O O O O Si O O O O Si O Si O O O O O O Si Si O O O Si O O Si Si O O Si O O O Si Si O O O Si O Si O Si O O O O O Si Si Si O O Si Si O Si O Si O Si O O O Si O O O Si O O O Hf O O O Hf Hf Hf O O O Hf Hf O O O O O O O O O O O Hf O O Hf O Hf O Hf O O Hf Hf O O Hf O O Hf Hf Hf O O O O O Hf Hf Hf O O O O O O Hf O O O Hf Hf O O Hf Hf O O Ti O Be O Be Ti O Be Ti O O O Be O O O O O O Ti", "tags": "10001101011011010100010001101011110100110100101110011000110110110010001012112222121121221212222111111221211221212112211222212111121221121112221211111111111111111111", "positions_angstrom": [[9.621, 3.904, 16.848], [0.661, 9.747, 8.067], [6.392, 0.08, 5.802], [7.056, 6.276, 7.692], [8.954, 1.369, 11.99], [6.489, 4.56, 9.533], [3.548, 4.322, 8.314], [8.254, 2.96, 14.238], [1.014, 5.761, 5.444], [1.689, 9.739, 10.836], [3.989, 9.294, 12.252], [2.032, 4.522, 5.743], [4.551, 1.258, 12.405], [6.61, 9.125, 9.806], [0.21, 8.219, 5.949], [8.752, 2.332, 9.479], [8.786, 9.761, 6.792], [3.651, 5.559, 9.329], [6.623, 9.384, 8.216], [3.448, 2.837, 8.961], [7.683, 5.137, 8.623], [5.187, 10.38, 12.001], [4.848, 4.446, 7.344], [6.923, 8.059, 5.866], [3.56, 4.6, 5.091], [10.267, 6.389, 9.428], [4.688, 3.697, 11.39], [0.083, 6.417, 7.855], [1.925, 9.539, 9.21], [8.781, 2.547, 7.816], [8.138, 9.438, 10.336], [0.371, 3.864, 14.112], [2.372, 9.516, 12.33], [6.608, 10.117, 12.834], [0.452, 0.403, 5.689], [9.76, 3.814, 11.652], [10.4, 6.648, 6.245], [6.131, 1.59, 6.369], [1.133, 5.72, 9.948], [10.14, 7.795, 10.251], [1.228, 3.154, 5.294], [10.087, 4.757, 12.945], [7.602, 1.926, 6.929], [0.953, 1.858, 6.255], [2.451, 7.968, 9.166], [5.069, 4.354, 5.738], [8.816, 5.698, 9.672], [6.226, 7.654, 10.329], [7.246, 3.199, 11.572], [2.431, 1.623, 6.864], [10.278, 2.245, 7.309], [2.29, 1.21, 14.528], [8.714, 2.675, 11.085], [3.51, 1.493, 8.057], [5.62, 2.829, 5.417], [5.017, 1.381, 7.523], [9.076, 8.492, 11.246], [6.105, 4.294, 11.077], [8.871, 6.285, 5.759], [2.553, 6.532, 9.984], [7.024, 5.071, 15.458], [7.275, 6.494, 6.1], [5.44, 9.332, 16.982], [1.973, 6.615, 12.882], [2.263, 4.556, 7.355], [8.531, 4.134, 7.684], [5.64, 10.26, 10.44], [10.399, 9.663, 6.621], [6.222, 5.468, 5.345], [3.064, 0.186, 8.866], [1.807, 8.216, 13.166], [7.186, 9.444, 6.681], [2.304, 9.48, 17.191], [4.031, 10.271, 22.897], [4.037, 9.234, 19.043], [9.349, 8.018, 18.728], [9.267, 2.625, 20.895], [7.527, 7.831, 22.851], [7.533, 10.274, 22.899], [5.778, 3.872, 22.479], [5.799, 2.614, 18.787], [7.53, 1.214, 21.374], [0.505, 9.25, 19.044], [7.514, 1.547, 19.259], [4.028, 2.578, 22.846], [0.674, 0.181, 17.569], [4.033, 6.459, 21.373], [9.28, 0.095, 21.085], [0.472, 6.035, 12.522], [4.027, 5.022, 22.905], [9.432, 1.376, 17.194], [2.273, 2.618, 20.894], [0.533, 5.018, 22.909], [9.275, 7.872, 20.894], [5.782, 0.096, 21.082], [9.336, 6.526, 17.269], [2.132, 4.198, 17.228], [7.568, 6.759, 19.202], [2.279, 2.89, 18.823], [5.702, 6.484, 17.329], [0.516, 6.687, 19.243], [5.782, 9.124, 22.471], [5.776, 2.622, 20.891], [3.823, 5.472, 17.506], [7.528, 5.023, 22.909], [9.232, 2.69, 18.739], [2.759, 2.814, 14.337], [0.523, 2.576, 22.85], [9.277, 3.873, 22.484], [5.746, 8.127, 18.58], [5.782, 5.343, 21.089], [4.144, 1.399, 19.23], [7.53, 6.462, 21.379], [3.978, 6.727, 19.195], [5.358, 1.868, 16.93], [2.284, 9.121, 22.472], [0.534, 6.456, 21.377], [0.535, 5.366, 17.664], [0.417, 3.973, 19.098], [2.289, 7.868, 20.887], [7.522, 2.58, 22.852], [4.037, 7.829, 22.845], [9.281, 5.346, 21.097], [2.313, 8.132, 18.774], [4.03, 1.21, 21.372], [9.704, 2.402, 15.441], [2.176, 6.691, 17.293], [7.702, 8.905, 17.885], [0.45, 1.454, 19.247], [0.538, 7.827, 22.843], [4.482, 4.264, 16.032], [2.281, 5.34, 21.087], [9.281, 9.125, 22.477], [2.28, 1.475, 17.504], [2.472, 5.593, 14.02], [0.531, 10.268, 22.902], [7.534, 5.597, 17.338], [4.02, 0.128, 17.433], [5.568, 3.139, 13.883], [2.278, 0.092, 21.083], [0.529, 1.208, 21.376], [2.279, 3.872, 22.479], [0.867, 1.208, 15.348], [5.782, 7.871, 20.887], [8.353, 0.064, 13.063], [2.009, 0.34, 13.209], [4.819, 2.693, 12.499], [8.766, 5.488, 13.589], [1.964, 4.169, 14.212], [7.142, 4.309, 13.899], [8.183, 8.008, 14.841], [6.808, 6.89, 11.487], [4.555, 2.671, 15.356], [6.435, 5.514, 12.131], [8.603, 0.356, 14.894], [9.936, 9.148, 16.754], [8.444, 7.064, 13.627], [4.153, 3.965, 18.827], [7.403, 3.942, 18.403], [3.634, 0.799, 15.36], [9.624, 9.363, 12.495], [8.142, 7.435, 12.109], [2.913, 6.638, 11.55], [8.31, 9.309, 16.05]]}, "structure_after_r2SCAN": {"cell_angstrom": [10.5, 10.5, 28.0], "elements": "O O O O O O Si O O O O Si O Si O O O O O O Si Si O O O Si O O Si Si O O Si O O O Si Si O O O Si O Si O Si O O O O O Si Si Si O O Si Si O Si O Si O Si O O O Si O O O Si O O O Hf O O O Hf Hf Hf O O O Hf Hf O O O O O O O O O O O Hf O O Hf O Hf O Hf O O Hf Hf O O Hf O O Hf Hf Hf O O O O O Hf Hf Hf O O O O O O Hf O O O Hf Hf O O Hf Hf O O Ti O Be O Be Ti O Be Ti O O O Be O O O O O O Ti", "tags": "10001101011011010100010001101011110100110100101110011000110110110010001012112222121121221212222111111221211221212112211222212111121221121112221211111111111111111111", "positions_angstrom": [[9.52, 3.994, 16.656], [0.661, 9.747, 8.067], [6.392, 0.08, 5.802], [7.056, 6.276, 7.692], [8.953, 1.407, 11.976], [6.466, 4.552, 9.476], [3.548, 4.322, 8.314], [8.125, 3.037, 14.127], [1.014, 5.761, 5.444], [1.614, 9.713, 10.774], [3.905, 9.337, 12.206], [2.032, 4.522, 5.743], [4.459, 1.31, 12.309], [6.556, 9.155, 9.798], [0.21, 8.219, 5.949], [8.746, 2.326, 9.468], [8.786, 9.761, 6.792], [3.64, 5.573, 9.314], [6.623, 9.384, 8.216], [3.448, 2.837, 8.961], [7.683, 5.137, 8.623], [5.096, 10.421, 11.944], [4.848, 4.446, 7.344], [6.923, 8.059, 5.866], [3.56, 4.6, 5.091], [10.247, 6.403, 9.419], [4.61, 3.743, 11.271], [0.083, 6.417, 7.855], [1.921, 9.536, 9.171], [8.781, 2.547, 7.816], [8.065, 9.504, 10.375], [0.291, 3.937, 14.029], [2.29, 9.538, 12.264], [6.501, 10.157, 12.786], [0.452, 0.403, 5.689], [9.678, 3.878, 11.604], [10.4, 6.648, 6.245], [6.131, 1.59, 6.369], [1.11, 5.736, 9.945], [10.076, 7.835, 10.18], [1.228, 3.154, 5.294], [10.008, 4.84, 12.877], [7.602, 1.926, 6.929], [0.953, 1.858, 6.255], [2.447, 7.97, 9.107], [5.069, 4.354, 5.738], [8.8, 5.705, 9.675], [6.174, 7.678, 10.29], [7.177, 3.177, 11.499], [2.431, 1.623, 6.864], [10.278, 2.245, 7.309], [2.183, 1.267, 14.367], [8.674, 2.697, 11.059], [3.51, 1.493, 8.057], [5.62, 2.829, 5.417], [5.017, 1.381, 7.523], [9.036, 8.516, 11.205], [6.054, 4.28, 10.999], [8.871, 6.285, 5.759], [2.53, 6.551, 9.942], [6.861, 5.174, 15.297], [7.275, 6.494, 6.1], [5.362, 9.463, 16.777], [1.912, 6.672, 12.825], [2.263, 4.556, 7.355], [8.531, 4.134, 7.684], [5.559, 10.284, 10.389], [10.399, 9.663, 6.621], [6.222, 5.468, 5.345], [3.064, 0.186, 8.866], [1.74, 8.262, 13.137], [7.186, 9.444, 6.681], [2.191, 9.595, 16.981], [3.911, 10.422, 22.669], [3.92, 9.361, 18.832], [9.251, 8.155, 18.516], [9.147, 2.775, 20.668], [7.407, 7.981, 22.624], [7.413, 10.424, 22.672], [5.658, 4.022, 22.252], [5.684, 2.75, 18.568], [7.41, 1.364, 21.147], [0.395, 9.389, 18.835], [7.399, 1.692, 19.039], [3.908, 2.729, 22.619], [0.568, 0.304, 17.356], [3.913, 6.609, 21.146], [9.16, 0.245, 20.858], [0.403, 6.111, 12.458], [3.908, 5.172, 22.677], [9.309, 1.472, 17.008], [2.153, 2.768, 20.667], [0.413, 5.168, 22.682], [9.155, 8.023, 20.666], [5.662, 0.246, 20.855], [9.208, 6.637, 17.071], [2.008, 4.318, 17.002], [7.433, 6.892, 18.986], [2.171, 3.019, 18.595], [5.57, 6.621, 17.112], [0.406, 6.829, 19.017], [5.663, 9.274, 22.244], [5.656, 2.772, 20.664], [3.706, 5.601, 17.266], [7.408, 5.173, 22.681], [9.118, 2.82, 18.52], [2.658, 2.86, 14.158], [0.403, 2.726, 22.622], [9.157, 4.023, 22.256], [5.628, 8.248, 18.374], [5.662, 5.493, 20.862], [4.029, 1.538, 19.014], [7.41, 6.612, 21.152], [3.85, 6.855, 18.969], [5.269, 1.95, 16.729], [2.164, 9.271, 22.244], [0.414, 6.606, 21.149], [0.411, 5.482, 17.45], [0.307, 4.122, 18.897], [2.169, 8.018, 20.66], [7.403, 2.73, 22.624], [3.917, 7.979, 22.617], [9.161, 5.496, 20.869], [2.191, 8.249, 18.547], [3.91, 1.36, 21.144], [9.597, 2.486, 15.265], [2.053, 6.811, 17.069], [7.583, 9.064, 17.757], [0.349, 1.6, 19.018], [0.418, 7.977, 22.616], [4.359, 4.336, 15.843], [2.162, 5.49, 20.859], [9.161, 9.275, 22.249], [2.182, 1.601, 17.285], [2.413, 5.63, 13.939], [0.411, 10.418, 22.675], [7.403, 5.74, 17.146], [3.918, 0.23, 17.236], [5.461, 3.23, 13.728], [2.158, 0.242, 20.856], [0.409, 1.358, 21.149], [2.159, 4.022, 22.252], [0.756, 1.265, 15.179], [5.663, 8.021, 20.66], [8.271, 0.063, 12.957], [1.894, 0.397, 13.058], [4.69, 2.75, 12.388], [8.702, 5.559, 13.549], [1.877, 4.218, 14.122], [7.026, 4.39, 13.762], [8.021, 8.099, 14.724], [6.772, 6.897, 11.414], [4.449, 2.739, 15.19], [6.4, 5.513, 12.038], [8.475, 0.437, 14.754], [9.79, 9.256, 16.572], [8.363, 7.12, 13.564], [4.044, 4.102, 18.59], [7.275, 4.074, 18.173], [3.528, 0.846, 15.179], [9.589, 9.363, 12.466], [8.093, 7.448, 12.037], [2.868, 6.711, 11.507], [8.146, 9.425, 15.913]]}, "run_times": ["melt and quench of 2 cells with the learned potential PET-MAD, 64 runs (164 atoms): 2,217 to 6,527 s each on 4 vCPUs (AMD EPYC, Intel Xeon).", "r²SCAN relaxation, 128 runs (164 atoms): 104 to 839 s each on 16 vCPUs (AMD EPYC, Intel Xeon).", "HSE06 single point, 4 runs (164 atoms): 380 to 562 s each on 16 vCPUs (AMD EPYC)."]}